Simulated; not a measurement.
{"formula": "Sc3MgO", "space_group": "Cmcm", "property": "orbital make-up of the electronic states", "method": {"name": "r²SCAN, with Löwdin's projections of the states", "program": "our DFT code", "known_error": "In our tests on 61 crystals, our DFT code and VASP agreed within 0.05 eV on a centre and 1 point on a share nine times in ten, but another choice of orbitals often changes a share by 10 to 60% of itself, and typically moves a centre by 0.1 eV, or by 0.3 for an early metal's d and 0.7 for a metal's p."}, "notes": ["Our DFT code projects the states on free atoms' orbitals, made orthogonal by Löwdin's method, and our own script averages over energy, so counts and shares are approximate.", "A shell's centre is the mean energy of the middle 80% of its filled states, over all its element's atoms, and its marks are the means around their 10% and 90% points. Its count includes its share of the bonds, so a formally empty shell has one too.", "What a shell has below the lowest energy that is counted, as in the 2s bands of N, O and F, is left out, so its count can be short.", "Energies are from the Fermi level, and states are counted down to −12 eV. A shell may have gaps between its marks, so its centre is a mean and needn't be a level. Weight in a distant band can pull a mark far out, and the centre too.", "Densities of states are of both spins, and are converged to about 5%, except beside narrow peaks and in dips. Those at the Fermi level are averaged over about 0.1 eV, so beside a steep edge they take in its tail.", "The rest of the states lies in shells that aren't named, such as most elements' outer s, or in no orbital, as between the atoms. Most metals' empty p shells aren't projected on, so their neighbours' counts and shares take in part of that weight.", "The d shell of Sc is wide enough to take in part of the neighbours' states, so its weight in the filled states and at the Fermi level can be too high."], "structure": {"cell": {"a": 3.311, "b": 12.385, "c": 8.992}, "sites": [["Sc", "4c", 0, 0.0333, 0.25], ["Sc", "8f", 0, 0.382, 0.0385], ["Mg", "4c", 0, 0.7409, 0.25], ["O", "4a", 0, 0, 0]], "relaxed_in": "r²SCAN", "starting_structure": "a calculated one from the Alexandria database"}, "values": {"filled_shells": {"Sc 3d": {"electrons_per_atom": 1.9, "centre_eV": -1.26, "lower_mark_eV": -5.7, "upper_mark_eV": -0.2}, "O 2p": {"electrons_per_atom": 5.0, "centre_eV": -6.47, "lower_mark_eV": -6.9, "upper_mark_eV": -5.7}}, "states_at_the_fermi_level_per_eV_per_atom": 0.65, "mean_states_per_eV_per_atom_in_ranges_from_the_fermi_level": {"−1.5 to 0 eV": 0.74, "−0.3 to 0 eV": 0.75, "0 to 0.3 eV": 0.69, "0 to 1.5 eV": 0.73}, "shares_at_the_fermi_level_percent": {"Sc 3d": 85, "O 2p": 1, "the rest": 14}, "states_at_the_fermi_level_per_eV_per_atom_of_its_element": {"Sc 3d": 0.92, "O 2p": 0.021}}, "ground_state": {"method": "r²SCAN", "program": "our DFT code", "energy_above_hull_meV_per_atom": 58, "magnetic_order": "none"}, "notes_on_the_results": {"notes": ["Within 1.5 eV of the Fermi level the density of states, per eV and atom and averaged over about 0.1 eV, is highest (1.23) at −0.50 eV. Within 1.5 eV of the Fermi level it is lowest (0.45) at −1.25 eV.", "The remaining notes are on the crystal's structure and ground state.", "The crystal lies 58 meV per atom above another structure of this formula, one from OQMD in space group Pm-3m."]}, "run_times": {"this_property": ["Our DFT code, r²SCAN single point with density of states (10 atoms, 484 k-points, 3,528-point k-mesh for the density of states): 38 s on 16 vCPUs (AMD EPYC)."]}}